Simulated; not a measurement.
{"formula": "NaSrGaP2", "space_group": "C2/m", "property": "spin–orbit splittings at the band edges", "method": {"name": "r²SCAN with spin–orbit coupling", "program": "dft", "known_error": "In our tests on 11 semiconductors with no atom heavier than tellurium, r²SCAN's split-off energies were typically 5% under the measured ones (in Carrier and Wei, arXiv:cond-mat/0403409), while its gaps are usually too narrow, and its spin splittings have had only one test against measurement (Sakano et al., arXiv:1205.3005)."}, "notes": ["The bands, and so the gap, were made self-consistent with spin–orbit coupling, with no atom moved.", "The crystal has an inversion, which with time reversal keeps every level twofold, so no band's spins are split."], "caution": "The crystal's structure or ground state is in some doubt; see the notes after the results.", "values": {"r²SCAN_gap_without_the_coupling_eV": 0.87, "r²SCAN_gap_with_the_coupling_eV": 0.87, "valence_top_at": "Γ", "conduction_bottom_at": "Γ", "valence_spin_splitting_meV": 0, "valence_spin_splitting_coefficient_α_eV_Å": 0, "conduction_spin_splitting_meV": 0, "conduction_spin_splitting_coefficient_α_eV_Å": 0}, "structure": {"cell": {"a": 15.04, "b": 4.105, "c": 10.315, "beta": 129.89}, "sites": [["Na", "4i", 0.1479, 0, 0.3976], ["Sr", "4i", 0.2873, 0, 0.8635], ["Ga", "4i", 0.4572, 0, 0.3173], ["P", "4i", 0.0835, 0, 0.8527], ["P", "4i", 0.3476, 0, 0.4149]], "relaxed_in": "r²SCAN+rVV10", "starting_structure": "a calculated one from the Alexandria database"}, "ground_state": {"method": "r²SCAN+rVV10", "program": "dft", "energy_above_hull_meV_per_atom": 89, "magnetic_order": "none"}, "notes_on_the_results": {"notes": ["Without the coupling, neither edge is a threefold level that lies clear of the other bands, so no split-off energy is given.", "The remaining notes are on the crystal's structure and ground state.", "At its size, the gap in r²SCAN+rVV10 is typically 20 to 40% too narrow, by our tests, and can be under half the real one."]}, "run_times": {"this_property": ["r²SCAN single point, 2 runs (10 atoms): 6 s (40 k-points) and 14 s (160 k-points) on 4 vCPUs (Intel Xeon).", "r²SCAN single point with band energies (10 atoms, 96 k-points, bands at 168 k-points): 12 s on 16 vCPUs (Intel Xeon).", "r²SCAN single point with band energies (10 atoms, 96 k-points, bands at 5 k-points): 12 s on 4 vCPUs (Intel Xeon).", "r²SCAN+SOC single point with band energies (10 atoms, 81 k-points, with a search for the band edges over many further k-points): 10 s on 16 vCPUs (AMD EPYC).", "Together these used 8.0 vCPU-minutes."]}}